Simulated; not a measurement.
{"formula": "GaN", "space_group": "Fm-3m", "property": "orbital make-up of the electronic states", "method": {"name": "r²SCAN, with Löwdin's projections of the states", "program": "our DFT code", "known_error": "In our tests on 61 crystals, our DFT code and VASP agreed within 0.05 eV on a centre and 1 point on a share nine times in ten, but another choice of orbitals often changes a share by 10 to 60% of itself, and typically moves a centre by 0.1 eV, or by 0.3 for an early metal's d and 0.7 for a metal's p."}, "notes": ["Our DFT code projects the states on free atoms' orbitals, made orthogonal by Löwdin's method, and our own script averages over energy, so counts and shares are approximate.", "A shell's centre is the mean energy of the middle 80% of its filled states, over all its element's atoms, and its marks are the means around their 10% and 90% points. Its count includes its share of the bonds, so a formally empty shell has one too.", "What a shell has below the lowest energy that is counted, as in the 2s bands of N, O and F, is left out, so its count can be short.", "Energies are from the valence-band top, and states are counted down to −12 eV, or −17 for Ga 4s. A shell may have gaps between its marks, so its centre is a mean and needn't be a level. Weight in a distant band can pull a mark far out, and the centre too.", "The shares of the highest filled and the lowest empty state are means over any states that are degenerate with them. Those within 0.3 eV can differ, since a flatter band nearby can outweigh that state.", "The rest of the states lies in shells that aren't named, such as most elements' outer s, or in no orbital, as between the atoms.", "The remaining notes are on the crystal's structure and ground state.", "A real form can lie above another if it is made at high pressure or temperature. DFT can also misrank two forms, as r²SCAN puts rutile above anatase, and hcp Co above bcc.", "The gap in r²SCAN is typically 20 to 30% too narrow, by our tests."], "structure": {"cell": {"a": 4.217}, "sites": [["Ga", "4a", 0, 0, 0], ["N", "4b", 0.5, 0.5, 0.5]], "relaxed_in": "r²SCAN", "starting_structure": "a calculated one from the Materials Project"}, "values": {"filled_shells": {"Ga 4s": {"electrons_per_atom": 0.6, "centre_eV": -6.76, "lower_mark_eV": -14.5, "upper_mark_eV": -3.1}, "Ga 4p": {"electrons_per_atom": 0.8, "centre_eV": -3.99, "lower_mark_eV": -6.8, "upper_mark_eV": -1.4}, "N 2p": {"electrons_per_atom": 4.2, "centre_eV": -3.02, "lower_mark_eV": -6.7, "upper_mark_eV": -0.5}}, "shares_within_0.3_eV_of_the_valence_band_top_percent": {"N 2p": 94, "Ga 4p": 1, "the rest": 4}, "shares_within_0.3_eV_of_the_conduction_band_bottom_percent": {"Ga 4s": 87, "N 2p": 2, "Ga 4p": 1, "the rest": 10}, "shares_of_the_highest_filled_state_percent": {"N 2p": 96, "the rest": 4}, "shares_of_the_lowest_empty_state_percent": {"Ga 4s": 90, "the rest": 10}}, "ground_state": {"method": "r²SCAN", "program": "our DFT code", "energy_above_hull_meV_per_atom": 475, "magnetic_order": "none"}, "notes_on_the_results": {"notes": ["The remaining notes are on the crystal's structure and ground state.", "The crystal lies 475 meV per atom above another structure of this formula, one from the Materials Project in space group P6_3mc."]}, "run_times": {"this_property": ["Our DFT code, r²SCAN single point with density of states (2 atoms, 10×10×10 k-mesh, 23×23×23 k-mesh for the density of states): 3 s on 4 vCPUs (AMD EPYC)."]}}